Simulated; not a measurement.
{"formula": "C20H12Cl2HgN2", "space_group": "P2/c", "property": "relaxed structure and formation energy", "method": {"name": "r²SCAN+rVV10", "program": "dft", "known_error": "On molecular and organic crystals with hydrogen in our tests, none with a Hubbard U, it put 14 formation energies 0.1 eV per atom below their measured enthalpies, and made volumes 5% too small, on average. Its competing phases and elements may have used any of our builds. Put on one zero, their energies agreed within 0.13 meV per atom in nine of ten, but about one magnetic run in fifty ended in another state."}, "notes": ["The values with spin–orbit coupling rest on a further run, with no atom moved. All the others leave it out.", "The hull is built from a list of measured and predicted phases of these elements, in the same method. Most of those were relaxed by a learned potential and then loosely by DFT, which in a few left the potential's cell as it was.", "The formation energy leaves out zero-point energy, which matters with so much hydrogen.", "An organic compound can lie far above the hull and still keep, since its bonds change only over high barriers.", "The groups are judged by their atoms' distances, and leave out bonds to metals.", "A label such as H1 counts that element's sites, in the structure's order.", "Our list of phases has no other structure of this formula, so none was compared.", "The gap in r²SCAN+rVV10 is typically 20 to 30% too narrow, by our tests."], "structure": {"cell": {"a": 12.315, "b": 4.771, "c": 15.247, "beta": 98.98}, "sites": [["N", "4g", 0.1241, 0.2049, 0.1925], ["H", "4g", 0.0368, 0.2181, 0.0658], ["H", "4g", 0.1501, 0.1488, 0.5063], ["H", "4g", 0.2202, 0.1708, 0.3151], ["H", "4g", 0.3202, 0.1591, 0.9188], ["H", "4g", 0.3434, 0.197, 0.7665], ["H", "4g", 0.4283, 0.2068, 0.3532], ["Hg", "2e", 0, 0.5322, 0.25], ["C", "4g", 0.105, 0.1186, 0.108], ["C", "4g", 0.168, 0.0838, 0.575], ["C", "4g", 0.2086, 0.0935, 0.2473], ["C", "4g", 0.2561, 0.2035, 0.6322], ["C", "4g", 0.2763, 0.1091, 0.7203], ["C", "4g", 0.3222, 0.4107, 0.6014], ["C", "4g", 0.3778, 0.4119, 0.0728], ["C", "4g", 0.3992, 0.0883, 0.9532], ["C", "4g", 0.4395, 0.2055, 0.0366], ["C", "4g", 0.459, 0.1142, 0.4172], ["Cl", "4g", 0.1117, 0.3743, 0.8894]], "relaxed_in": "r²SCAN+rVV10", "before_relaxation": {"source": "a measured one from the Crystallography Open Database", "space_group": "P2/c", "cell": {"a": 12.285, "b": 4.848, "c": 15.271, "beta": 98}, "sites": [["N", "4g", 0.1228, 0.197, 0.192], ["H", "4g", 0.0464, 0.1929, 0.069], ["H", "4g", 0.1543, 0.1411, 0.5147], ["H", "4g", 0.2205, 0.1473, 0.306], ["H", "4g", 0.3318, 0.1489, 0.9228], ["H", "4g", 0.3344, 0.1871, 0.7575], ["H", "4g", 0.4335, 0.1908, 0.3619], ["Hg", "2e", 0, 0.5154, 0.25], ["C", "4g", 0.1052, 0.1128, 0.1077], ["C", "4g", 0.169, 0.086, 0.5749], ["C", "4g", 0.2071, 0.0866, 0.2463], ["C", "4g", 0.2554, 0.2051, 0.6312], ["C", "4g", 0.2751, 0.1136, 0.7179], ["C", "4g", 0.3225, 0.4118, 0.6002], ["C", "4g", 0.377, 0.4113, 0.0724], ["C", "4g", 0.4, 0.0888, 0.9539], ["C", "4g", 0.4401, 0.204, 0.0359], ["C", "4g", 0.4602, 0.1136, 0.418], ["Cl", "4g", 0.1105, 0.3822, 0.8861]]}}, "values": {"formation_energy_eV_per_atom": 0.075, "energy_above_hull_meV_per_atom": 339, "cohesive_energy_eV_per_atom": 5.2, "band_gap_eV": 2.25, "gap_is_direct": false, "least_direct_gap_eV": 2.28, "density_g_per_cm3": 2.07, "volume_Å3_per_atom": 11.96, "magnetic_order": "none", "formation_energy_with_spin_orbit_eV_per_atom": 0.075, "band_gap_with_spin_orbit_eV": 2.25, "least_direct_gap_with_spin_orbit_eV": 2.28, "covalent_groups_of_non_metals_per_formula_unit": {"C20H12N2": 1}, "dimensions_of_bonding": 1, "is_polar": false, "nearest_neighbours_Å": {"H–C": 1.08, "C–C": 1.21, "N–C": 1.34, "Hg–Cl": 2.39}, "neighbours": {"N": "2 C at 1.34 Å (119° apart) and 1 Hg at 2.44 Å", "H1, H2, H3, H4, H5 and H6": "1 C at 1.08 to 1.09 Å", "Hg": "2 Cl at 2.39 Å and 2 N at 2.44 Å [HgCl₂N₂, with angles of 96, 98, 100 and 158°]", "C1 and C3": "1 H at 1.08 to 1.09 Å, 1 N at 1.34 Å and 1 C at 1.38 Å (N–C–C 123°)", "C2, C5, C8 and C10": "1 H at 1.08 Å and 2 C at 1.38 to 1.41 Å (C–C–C 119 to 120°)", "C4 and C9": "3 C at 1.40 to 1.41 Å", "C6 and C7": "2 C (1 at 1.21 and 1 at 1.41 Å) (178° apart)", "Cl": "1 Hg at 2.39 Å"}, "lowest_mixture_of_other_formulas": [{"formula": "C", "share_of_atoms": 0.513}, {"formula": "NH4Cl", "space_group": "P-43m", "share_of_atoms": 0.324, "formation_energy_eV_per_atom": -0.706, "structure_is_from": "the Materials Project"}, {"formula": "CH4", "space_group": "I-43m", "share_of_atoms": 0.135, "formation_energy_eV_per_atom": -0.258, "structure_is_from": "the Materials Project"}, {"formula": "Hg", "share_of_atoms": 0.027}], "energy_above_that_mixture_meV_per_atom": 339}, "measured": ["Measured at 173 K: a = 12.285 Å, b = 4.848 Å, c = 15.271 Å and β = 98.00° (Wang et al., Acta Crystallographica E, 2014; COD 2239523). The relaxed volume is 1.8% smaller. In the measured cell, the relaxed fractional coordinates put every atom but H within 0.09 Å of its measured place, and every H within 0.18 Å. A measured place of H is often rough, above all where it was found with X-rays, which hardly see H and put it too near the atom that it is bonded to."], "notes_on_the_results": {"notes": ["DFT reaches this structure both by itself and after a learned potential has taken the relaxation's first steps. No distortion of lower symmetry was looked for, except any that an order of spins or orbitals brings, so the crystal may be unstable against one.", "The strongest bonds, judged by their lengths, form chains, and the shortest contact between those is H–H at 2.39 Å. Between atoms other than H it is C–C at 3.45 Å.", "The formation energy is relative to N₂ molecules, H₂ molecules, solid Hg, graphite and Cl₂ molecules.", "No moments survive from a start with parallel spins.", "The band gap is indirect, from the zone-boundary point k = (0, 0.5, 0) to Γ. The least direct gap lies at the zone-boundary point k = (0, 0.5, 0). Here k is in the reciprocal axes of the conventional cell."]}, "run_times": {"relaxation_and_ground_state": ["The learned potential PET-MAD, first guess at the structure, which DFT may not use (74 atoms): 82 s on 4 vCPUs (AMD EPYC).", "r²SCAN+rVV10 single point, 3 runs (74 atoms): from 10 s (8 k-points) to 22 s (12 k-points, spin-polarised) on 16 vCPUs (AMD EPYC), summing to 51 s.", "r²SCAN+rVV10 relaxation, 4 runs (74 atoms): from 20 s (8 k-points, 8 steps) to 65 s (12 k-points, 11 steps) on 16 vCPUs, summing to 2.2 min.", "r²SCAN+rVV10 single point with band energies, 2 runs (74 atoms, 12 k-points): 16 s (bands at 41 k-points) and 22 s (bands at 21 k-points) on 16 vCPUs (AMD EPYC).", "r²SCAN+rVV10+SOC single point with band energies (74 atoms, 8 k-points, bands at 13 k-points): 36 s on 16 vCPUs (AMD EPYC).", "Together these used 74 vCPU-minutes."]}}